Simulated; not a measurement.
{"formula": "CaScAsO", "space_group": "Pmma", "property": "Bader charges", "method": {"name": "r²SCAN, with Bader's analysis of the density", "program": "our DFT code", "known_error": "In our tests on over 100 crystals, our DFT code's and VASP's mean charges of an element differed by 0.01 e in the median, and by about 0.3 e at most, in perchlorates, where our DFT code's match a calculation with all the electrons."}, "notes": ["A Bader charge is not an oxidation state: in a salt it's usually smaller, and in an alloy it also counts how the atoms share the space.", "Our own script averages the atoms' charges, and gives any maximum of the density on a bond between two like atoms of a non-metal or metalloid to those atoms."], "caution": "The crystal's structure or ground state is in some doubt; see the notes after the results.", "structure": {"cell": {"a": 6.12, "b": 4.042, "c": 6.67}, "sites": [["Ca", "2e", 0.25, 0, 0.346], ["Sc", "2b", 0, 0.5, 0], ["As", "2e", 0.25, 0, 0.7945], ["O", "2f", 0.25, 0.5, 0.2037]], "relaxed_in": "r²SCAN", "starting_structure": "a calculated one from the Open Quantum Materials Database"}, "values": {"mean_charges_e": {"Ca": 1.49, "Sc": 1.82, "As": -1.86, "O": -1.45}, "mean_basin_volumes_Å3": {"Ca": 14.6, "Sc": 10.4, "As": 41.0, "O": 16.5}}, "ground_state": {"method": "r²SCAN", "program": "our DFT code", "energy_above_hull_meV_per_atom": 75, "magnetic_order": "none"}, "notes_on_the_results": {"notes": ["The remaining notes are on the crystal's structure and ground state.", "In r²SCAN, a gap as narrow as this crystal's is often half the real one, or less."]}, "run_times": {"this_property": ["Our DFT code, r²SCAN single point with Bader charges (8 atoms, 540 k-points): 24 s on 4 vCPUs (AMD EPYC)."]}}